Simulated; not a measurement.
{"formula": "Ru2Pt", "space_group": "P-3m1", "property": "Mössbauer parameters", "of": {"nucleus": "99Ru"}, "method": {"name": "r²SCAN", "program": "our DFT code", "known_error": "In our tests its isomer shifts missed 11 measured ones by 0.06 mm/s on average, of a range of 1.9."}, "notes": ["The parameters are for atoms at rest. Velocities are for the γ ray of 89.4 keV. The coupling is eQVzz, for the excited level's tabulated quadrupole moment Q of +231 mb (Stone, IAEA, INDC(NDS)-0833, 2021).", "The isomer shift is against Ru metal, from the density at the nucleus by a straight line that is fitted to the measured shifts of 11 sites. Four of those are complex ions, which we calculated in salts of our own choice. We haven't compared this nucleus's calculated couplings with measured ones.", "Spin–orbit coupling is left out, which can move the gradients at and beside Pt. In our tests it moved some heavy elements' by next to nothing, and Bi's in Bi₂Se₃ by over half."], "caution": "The crystal's structure or ground state is in some doubt; see the notes after the results.", "structure": {"cell": {"a": 2.707, "c": 6.689}, "sites": [["Ru", "2d", "1/3", "2/3", 0.3475], ["Pt", "1a", 0, 0, 0]], "relaxed_in": "r²SCAN", "starting_structure": "a calculated one from the Alexandria database"}, "values": {"sites": {"Ru": {"isomer_shift_mm_per_s": -0.05, "quadrupole_coupling_mm_per_s": 0.15, "Vzz_1e21_V_per_m2": 1.96, "asymmetry": 0, "Vzz_axis": "along c"}}}, "ground_state": {"method": "r²SCAN", "program": "our DFT code", "energy_above_hull_meV_per_atom": 49, "magnetic_order": "none"}, "repeats": [{"of": "a Mössbauer calculation", "report": ["Mössbauer parameters of ⁹⁹Ru, by VASP in r²SCAN, for the crystal at rest and without moments. Every atom is held where it was in our DFT code's calculation of the quadrupole splitting.", "Ru: quadrupole coupling eQVzz +0.15 mm/s, from Vzz = +1.89 along c and η = 0.", "Vzz is in 10²¹ V/m², and the coupling is for Q = +231 mb, which is the excited level's.", "Spin–orbit coupling is left out, which can move the gradients at and beside Pt.", "By ABINIT in r²SCAN, with every atom held where it was in our DFT code's calculation, the isomer shift of ⁹⁹Ru is −0.07 mm/s at Ru. ABINIT freezes the core electrons, so it has a straight-line calibration of its own, which misses 11 measured sites by 0.06 mm/s on average.", "ABINIT's shift is for our DFT code's structure, and comes from a line of its own, fitted to nearly the same measured crystals. The number of sites follows from the structure, which the repeat holds, so it isn't checked."]}], "notes_on_the_results": {"notes": ["By Löwdin's projections, Ru's d orbitals hold 7.17 electrons, and dxy + dx²−y² − (dxz + dyz)/2 − dz² is +0.05, with z along the axis of Vzz. These counts move charge from anions to cations, so they compare only between sites with like neighbours, and to about 0.03 electron. A positive imbalance makes Vzz more positive, but uneven p orbitals, which aren't counted, often outweigh it.", "The remaining notes are on the crystal's structure and ground state.", "Another structure of this formula, one from Alexandria in space group I4/mmm, lies 40 meV per atom below the crystal."]}, "run_times": {"this_property": ["Our DFT code, r²SCAN single point with electric field gradients (3 atoms, 24,696 k-points): 19 s on 16 vCPUs (Intel Xeon).", "Our DFT code, r²SCAN single point with electric field gradients (3 atoms, 9,000 k-points): 22 s on 4 vCPUs (Intel Xeon).", "Our DFT code, r²SCAN single point (3 atoms, 4,608 k-points): 20 s on 4 vCPUs (Intel Xeon).", "Together these used 7.9 vCPU-minutes."]}}